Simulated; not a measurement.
{"reaction": "[Cu(H₂O)₄]⁺ + C₇H₃NO₄²⁻ ⇌ [Cu(C₇H₃NO₄)(H₂O)₂]⁻ + 2 H₂O", "what": "Binding of C₇H₃NO₄²⁻, to give Cu(I) with 1 × dipicolinate, at a net charge of −1", "ligand": {"name": "dipicolinate", "as_a_neutral_molecule": "C₇H₅NO₄", "SMILES_without_its_movable_protons,_and_with_its_donors_numbered": "[n:1]1c(C([O-:4])=[O:5])cccc1C([O-:2])=[O:3]"}, "about": "An equilibrium in water at 25 °C and infinite dilution, of the sort that decides what wet etches, cleans and polishes dissolve and keep in solution. A complex here has one central atom, and is given in its lowest form found, with whatever number of bound waters that has. Ions and ligands are crossed to fill series, so many of these species would really precipitate, polymerise or react further, or form too slowly to be seen, and none of that is considered.", "series": ["Binding of C₇H₃NO₄²⁻, to give M(I) with 1 × dipicolinate, at a net charge of −1", "Binding of L, with a charge of −2, to give Cu(I) with 1 × L, at a net charge of −1", "Binding of C₇H₃NO₄²⁻, to give Cu(I) with n × dipicolinate, at a net charge of +1 − 2n"], "method": {"solvent": "There are two models of the water, both inside a continuum. The fuller one gives each solute 12 explicit outer waters, beyond any that are bound to its centre. The other has no outer waters. The continuum has no hydrogen bonds, and hydrates small or highly charged ions too weakly, so without outer waters a reaction that neutralises charge is often too favourable by many powers of ten.", "structures": "The learned potential OrbMol-v2, with a cheap continuum and corrections from DFT, searched the number of bound waters, the donors, the protons' places, the shape and the conformation. The lowest forms were then relaxed in B3LYP-D4 by PySCF, in C-PCM water with SMD's radii, with def2-SVP on H to F, def2-TZVP on heavier atoms (less the main groups' f functions), and diffuse functions on N, chalcogens and halogens. They were ranked by their free energy in ωB97M-V, the main method, less 8 kJ/mol for each bound water, which is our estimate of its gain from outer waters. The lowest was given outer waters, as were any close second and any likely form with one or two more bound waters, which may last only among outer ones. The lowest of those was then taken, by that method and the potential's vibrations, or by DFT's own where those were in doubt. It's used in every method. The model with no outer waters uses the form from which that cluster was begun, which needn't be its own lowest. Except under its clusters, a species is described below as it is with no outer waters.", "outer_waters": "The learned potential searched about 250 arrangements of the outer waters on that form, and B3LYP-D4 relaxed the whole of the likeliest cluster in which the solute keeps its protons and ligands. Its vibrations are from one-sided differences of DFT's forces, less the potential's estimate of their anharmonic error. A solute X has the chemical potential of X(H₂O)₁₂, less that of (H₂O)₁₂ at a twelfth of the liquid's concentration. One minimum so stands for the liquid's many arrangements. Bound waters may come off as it relaxes, which leaves more than 12 outer ones, and those further ones are subtracted at water's own chemical potential. The solute's conformation isn't searched again among the waters, so it may keep an inner hydrogen bond that they would really open. A free ligand, or an ion with only water's ligands, usually has the mean of two or three independent searches. Any CCSD(T) value with outer waters is ωB97M-V's, plus what CCSD(T) changes in the reaction without them, in which each proton is for this counted as H₃O⁺ less H₂O. There is none if a species has another form among the waters.", "free_energies": "All methods share the terms for nuclear motion: a rigid rotor with B3LYP-D4's unscaled harmonic vibrations, from differences of its forces, with Grimme's free-rotor entropy for modes under about 100 cm⁻¹. Small imaginary wavenumbers, which waters' nearly free turns often give, count as real. The terms include the spin's multiplicity and the symmetry number, which for a complex and its clusters is that of its donors on the nearest ideal polyhedron, halved if it's chiral and its ligand isn't. A linear complex has the whole molecule's, if that is larger. Other forms, conformers and orbital degeneracy aren't counted. Solutes are at 1 mol/L, and water is the pure liquid.", "energies": "Final energies are single points by PySCF, in the def2-TZVPD basis with density fitting, in SMD's continuum of water at 25 °C, with SMD18's radii for Br and I and at least 2 Å for each metal. Elements past Kr have def2's scalar-relativistic core potentials, and there is no other relativity, no spin–orbit coupling and no counterpoise correction. The second continuum is C-PCM, with 1.2 times the van der Waals radii (1.32 Å for H, and at least 2.4 Å for metals) and no surface tensions. The values in a vacuum are on the same structures. There most ions with two or more negative charges don't bind their last electrons, which only the basis holds in. CCSD(T) is a composite estimate of its basis limit in a vacuum, with ωB97M-V's solvation energy added: Hartree–Fock in quadruple zeta, MP2's correlation extrapolated from triple and quadruple zeta (both by PySCF), and Psi4's DLPNO-CCSD(T) less its local MP2 in triple zeta, with its normal cut-offs, but for a tight one on pairs and looser ones on triples. The bases are jun-cc-pV(n+d)Z for H, B to F and Al to Cl, cc-pwCVnZ for the d block, and aug-cc-pwCVnZ less its highest diffuse shell for the heavier p block, with core potentials from Cu on. The d block's outer cores and the heavier p block's d shells are correlated, and other cores are frozen. On 14 small reactions of ours, the local approximation was 0.014 eV (0.6% of their mean size) from canonical CCSD(T) on average, and at most 0.04 eV (3%), and bound every complex a little too weakly.", "water": "With outer waters, a water molecule's chemical potential is the step from (H₂O)₁₂ to (H₂O)₁₃, by the means of about 16 searches of each. Without them, it's that of one molecule in the continuum, at 55.34 mol/L.", "properties": "Charges, spins and Wiberg's bond orders are of ωB97M-V's orbitals in SMD, in intrinsic atomic orbitals that are built on the free atoms' Hartree–Fock orbitals. The frontier levels are that calculation's too, where the lowest empty one is often a diffuse state, and the dipole is about the centre of mass.", "tests": "Of 464 species that were searched again with twice the starts, 13 came out over 14 kJ/mol lower with outer waters, which is 2.5 powers of ten in a constant, and 13 as much higher. The largest fall was 25 kJ/mol. Of 925 searches of outer waters on ions that had several, 1 ended over 25 kJ/mol above their middle one, or the lower of two. Such a stray is left out, but wouldn't be noticed in a complex with a ligand, which nearly always has only one. In 189 reactions with no outer waters, ωB97M-V/def2-QZVPPD was 2.9 kJ/mol from the main method on average (4.2% of their free energies' mean size). In 189 reactions with no outer waters, ωB97M-V by Psi4 was 0.9 kJ/mol from the main method on average (1.3% of their free energies' mean size).", "runs": "The runs below include those on rival forms, whose warnings needn't apply to the forms that are used."}, "doubts": ["Some of these results are doubtful; see the notes after them."], "results": [{"model": "with 12 outer waters", "equation": "[Cu(H₂O)₄]⁺ + C₇H₃NO₄²⁻ ⇌ [Cu(C₇H₃NO₄)(H₂O)₂]⁻ + 2 H₂O", "known_error": "Against 553 binding constants that were measured, or follow from measured constants, ωB97M-V's values with 12 outer waters were 2.5 powers of ten off on average (50% of their mean size), with a mean error of +1.8. The other methods' average misses were: PBE0-D3(BJ) 3.3, r²SCAN-D4 2.9, CCSD(T) 2.5 (on 131). Between like-charged cases that differ only in the ion or the ligand, the 2741 changes were off by 67% of their measured mean size, and 92% of the 1754 of a power of ten or more had the right sign. Within one oxidation state, the 2708 changes were off by 67% of their measured mean size, and 92% of the 1736 of a power of ten or more had the right sign. The check of ωB97M-V, whose marks were 2 powers of ten, 50% and 85%, was missed. For the 80 with a ligand that we class, like this one, as binding by three or more donors, the mean error was +6.2, with a standard deviation of 4.0. For the 7 with this case's charges, the mean error was +0.3, with a standard deviation of 2.8. For the 5 with this ion, the mean error was −1.1, with a standard deviation of 1.3. For the 3 with this ligand, the mean error was +4.0.", "scatter": "Independent searches of one solute's outer waters scatter by about 6 kJ/mol, which here is a standard deviation of about 1.4 in the value.", "log₁₀ K of binding": {"ωB97M-V": 7.8, "PBE0-D3(BJ)": 9.9, "r²SCAN-D4": 11.8}, "agreement": "The 3 methods agree in sign, and span 4.0, or 51% of ωB97M-V's value. They share the structures and the model of the water, whose errors aren't in that spread."}, {"model": "with no outer waters", "equation": "[Cu(H₂O)₄]⁺ + C₇H₃NO₄²⁻ ⇌ [Cu(C₇H₃NO₄)(H₂O)]⁻ + 3 H₂O", "known_error": "Against 553 binding constants that were measured, or follow from measured constants, ωB97M-V's values with no outer waters were 9.3 powers of ten off on average (185% of their mean size), with a mean error of +9.3. The other methods' average misses were: PBE0-D3(BJ) 10.0, r²SCAN-D4 10.1, LC-ωPBE-D3(BJ) 10.4, CCSD(T) 9.1 (on 188). Between like-charged cases that differ only in the ion or the ligand, the 2741 changes were off by 121% of their measured mean size, and 93% of the 1754 of a power of ten or more had the right sign. Within one oxidation state, the 2708 changes were off by 120% of their measured mean size, and 93% of the 1736 of a power of ten or more had the right sign. The check of ωB97M-V, whose marks were 2 powers of ten, 50% and 85%, was missed. For the 80 with a ligand that we class, like this one, as binding by three or more donors, the mean error was +16.8, with a standard deviation of 9.9. For the 7 with this case's charges, the mean error was +9.1, with a standard deviation of 3.3. For the 5 with this ion, the mean error was +1.9, with a standard deviation of 2.8. For the 3 with this ligand, the mean error was +11.6.", "log₁₀ K of binding": {"ωB97M-V": 13.1, "PBE0-D3(BJ)": 14.6, "r²SCAN-D4": 16.1, "LC-ωPBE-D3(BJ)": 15.2, "CCSD(T)": 15.8}, "agreement": "The 5 methods agree in sign, and span 3.0, or 23% of ωB97M-V's value. They share the structures and the model of the water, whose errors aren't in that spread.", "in_another_continuum": {"ωB97M-V in C-PCM": 17.3}}], "free_energy's_parts_kJ_per_mol": {"ωB97M-V energy in a vacuum": -814.3, "ωB97M-V SMD solvation": 759.1, "B3LYP-D4 nuclear motion, with spin and symmetry": -19.8, "total with no outer waters": -75.1, "ωB97M-V change to the model with outer waters": 30.4, "total with 12 outer waters": -44.6}, "species": [{"species": "[Cu(H₂O)₄]⁺", "spin": "singlet", "coordination_number": 4, "shape": "tetrahedral", "bonds_to_the_centre": [{"donor": "H₂O", "B3LYP-D4_lengths_Å": [2.13, 2.135, 2.158, 2.171], "ωB97M-V_bond_orders": [0.12, 0.11, 0.1, 0.1]}], "ωB97M-V_charges_e": {"Cu": 0.76, "H₂O, on average": 0.06}, "most_positive_proton": {"on": "O", "ωB97M-V_charge_e": 0.43, "B3LYP-D4_bond_length_Å": 0.97}, "ωB97M-V_levels_eV": {"highest filled": -8.526, "lowest empty": 0.333}, "ωB97M-V_dipole_D": 4.19, "ωB97M-V_SMD_solvation_energy_kJ_per_mol": -285.2, "CCSD_T1_diagnostic": 0.0129, "B3LYP-D4_zero_point_energy_kJ_per_mol": 247.7, "B3LYP-D4_symmetric_stretch_of_the_bonds_to_the_centre_cm⁻¹": 277, "symmetry_number": 12, "searched": {"relaxations by the learned potential": 264, "constitutions ranked by DFT": 9, "forms that DFT began to relax": 6}, "other_forms": [{"form": "[Cu(H₂O)₃]⁺", "spin": "singlet", "shape": "T-shaped", "donors": {"H₂O": 3}, "free_energy_above_it_with_no_outer_waters_kJ_per_mol": {"ωB97M-V": -3.2, "PBE0-D3(BJ)": -3.8, "r²SCAN-D4": -4.4, "LC-ωPBE-D3(BJ)": -6.5}}, {"form": "[Cu(H₂O)₂]⁺", "spin": "singlet", "shape": "linear", "donors": {"H₂O": 2}, "free_energy_above_it_with_no_outer_waters_kJ_per_mol": {"ωB97M-V": -0.9, "PBE0-D3(BJ)": -2.3, "r²SCAN-D4": 0.8, "LC-ωPBE-D3(BJ)": -6.2}}], "forms_compared_with_outer_waters": {"about": "Each is from its own search, and as DFT left it. Their free energies are by ωB97M-V and the learned potential's vibrations, and are unsure by about 10 kJ/mol. ", "forms": [{"form": "[Cu(H₂O)₄]⁺", "spin": "singlet", "shape": "tetrahedral", "donors": {"H₂O": 4}, "free_energy_kJ_per_mol": 0}, {"form": "[Cu(H₂O)₃]⁺", "spin": "singlet", "shape": "trigonal planar", "donors": {"H₂O": 3}, "free_energy_kJ_per_mol": 6}]}, "its_clusters_with_outer_waters": [{"hydrogen_bonds_given_to_the_outer_waters": 8, "hydrogen_bonds_taken_from_them": 4, "ωB97M-V_charge_on_them_e": 0.31, "B3LYP-D4_bonds_to_the_centre_Å": {"H₂O": [2.062, 2.175, 2.176, 2.201]}, "ωB97M-V_chemical_potential_less_that_with_no_outer_waters_kJ_per_mol": -1.8}, {"hydrogen_bonds_given_to_the_outer_waters": 8, "hydrogen_bonds_taken_from_them": 4, "ωB97M-V_charge_on_them_e": 0.32, "B3LYP-D4_bonds_to_the_centre_Å": {"H₂O": [2.064, 2.183, 2.183, 2.208]}, "ωB97M-V_chemical_potential_less_that_with_no_outer_waters_kJ_per_mol": -3.8}]}, {"species": "C₇H₃NO₄²⁻", "spin": "singlet", "ωB97M-V_most_negative_donor's_charge_e": -0.77, "ωB97M-V_levels_eV": {"highest filled": -9.342, "lowest empty": 0.897}, "ωB97M-V_dipole_D": 13.99, "ωB97M-V_SMD_solvation_energy_kJ_per_mol": -827.9, "CCSD_T1_diagnostic": 0.0163, "B3LYP-D4_zero_point_energy_kJ_per_mol": 243.1, "symmetry_number": 2, "searched": {"relaxations by the learned potential": 220, "constitutions ranked by DFT": 1, "forms that DFT began to relax": 4}, "its_clusters_with_outer_waters": [{"hydrogen_bonds_given_to_the_outer_waters": 0, "hydrogen_bonds_taken_from_them": 9, "ωB97M-V_charge_on_them_e": -0.62, "ωB97M-V_chemical_potential_less_that_with_no_outer_waters_kJ_per_mol": -27.3}, {"hydrogen_bonds_given_to_the_outer_waters": 0, "hydrogen_bonds_taken_from_them": 9, "ωB97M-V_charge_on_them_e": -0.6, "ωB97M-V_chemical_potential_less_that_with_no_outer_waters_kJ_per_mol": -18.4}, {"hydrogen_bonds_given_to_the_outer_waters": 0, "hydrogen_bonds_taken_from_them": 10, "ωB97M-V_charge_on_them_e": -0.66, "ωB97M-V_chemical_potential_less_that_with_no_outer_waters_kJ_per_mol": -28.1}]}, {"species": "[Cu(C₇H₃NO₄)(H₂O)]⁻", "spin": "singlet", "coordination_number": 3, "shape": "distorted T-shaped", "opposite_each_other": ["H₂O and carboxyl O of C₇H₃NO₄"], "bonds_to_the_centre": [{"donor": "carboxyl O of C₇H₃NO₄", "B3LYP-D4_lengths_Å": [1.961], "ωB97M-V_bond_orders": [0.19]}, {"donor": "ring N of C₇H₃NO₄", "B3LYP-D4_lengths_Å": [2.201], "ωB97M-V_bond_orders": [0.09]}, {"donor": "H₂O", "B3LYP-D4_lengths_Å": [1.964], "ωB97M-V_bond_orders": [0.18]}], "ωB97M-V_charges_e": {"Cu": 0.73, "C₇H₃NO₄": -1.74, "H₂O": 0.01}, "most_positive_proton": {"on": "O", "ωB97M-V_charge_e": 0.428, "B3LYP-D4_bond_length_Å": 0.97}, "ωB97M-V_levels_eV": {"highest filled": -8.206, "lowest empty": 0.431}, "ωB97M-V_dipole_D": 1.7, "ωB97M-V_SMD_solvation_energy_kJ_per_mol": -261.7, "CCSD_T1_diagnostic": 0.018, "B3LYP-D4_zero_point_energy_kJ_per_mol": 313.5, "symmetry_number": 1, "searched": {"relaxations by the learned potential": 264, "constitutions ranked by DFT": 22, "forms that DFT began to relax": 9}, "other_forms": [{"form": "[Cu(C₇H₃NO₄)(H₂O)]⁻", "spin": "singlet", "shape": "square planar", "donors": {"ring N of C₇H₃NO₄": 1, "carboxyl O of C₇H₃NO₄": 2, "H₂O": 1}, "free_energy_above_it_with_no_outer_waters_kJ_per_mol": {"ωB97M-V": -2.3, "PBE0-D3(BJ)": -2.4, "r²SCAN-D4": -3.9, "LC-ωPBE-D3(BJ)": -2.1}}], "B3LYP-D4_harmonic_wavenumbers_cm⁻¹": "24 38 62 73 135 151 156 162 239 252 303 364 378 407 426 440 468 536 583 597 667 718 735 774 824 828 867 878 919 969 1027 1044 1095 1152 1199 1209 1329 1391 1410 1447 1482 1552 1611 1616 1633 1648 3127 3203 3233 3234 3796", "B3LYP-D4_atoms_Å": "Cu 0.000 0.000 0.000; N 1.600 1.308 -0.758; C 2.327 0.578 -1.620; C 1.934 -0.886 -1.799; O 0.905 -1.297 -1.160; O 2.623 -1.600 -2.550; C 3.399 1.119 -2.334; C 3.704 2.468 -2.156; C 2.929 3.226 -1.281; C 1.881 2.607 -0.584; C 1.045 3.434 0.398; O 0.487 2.838 1.366; O 0.997 4.668 0.188; H 3.972 0.490 -3.014; H 4.535 2.925 -2.697; H 3.129 4.285 -1.123; O -1.230 0.890 1.246; H -0.656 1.693 1.426; H -1.368 0.442 2.095", "forms_compared_with_outer_waters": {"about": "Each is from its own search, and as DFT left it. Their free energies are by ωB97M-V and the learned potential's vibrations, and are unsure by about 10 kJ/mol. ", "forms": [{"form": "[Cu(C₇H₃NO₄)(H₂O)₂]⁻", "spin": "singlet", "shape": "tetrahedral", "donors": {"ring N of C₇H₃NO₄": 1, "carboxyl O of C₇H₃NO₄": 1, "H₂O": 2}, "free_energy_kJ_per_mol": 0}, {"form": "[Cu(C₇H₃NO₄)(H₂O)]⁻", "spin": "singlet", "shape": "square planar", "donors": {"ring N of C₇H₃NO₄": 1, "carboxyl O of C₇H₃NO₄": 2, "H₂O": 1}, "free_energy_kJ_per_mol": 16}]}, "its_clusters_with_outer_waters": [{"its_form_in_this_cluster": {"form": "[Cu(C₇H₃NO₄)(H₂O)₂]⁻", "spin": "singlet", "shape": "tetrahedral", "donors": {"ring N of C₇H₃NO₄": 1, "carboxyl O of C₇H₃NO₄": 1, "H₂O": 2}}, "hydrogen_bonds_given_to_the_outer_waters": 3, "hydrogen_bonds_taken_from_them": 9, "ωB97M-V_charge_on_them_e": -0.29, "B3LYP-D4_bonds_to_the_centre_Å": {"ring N of C₇H₃NO₄": [1.993], "carboxyl O of C₇H₃NO₄": [2.232], "H₂O": [2.053, 2.233]}, "ωB97M-V_chemical_potential_less_that_with_no_outer_waters_kJ_per_mol": -24.1}], "the_first_cluster's_B3LYP-D4_atoms_Å": "Cu 0.000 0.000 0.000; N 0.731 0.538 -1.775; C 1.500 -0.367 -2.414; C 1.678 -1.706 -1.723; O 1.186 -1.807 -0.553; O 2.272 -2.622 -2.333; C 2.097 -0.088 -3.642; C 1.903 1.172 -4.215; C 1.117 2.108 -3.546; C 0.540 1.746 -2.326; C -0.333 2.694 -1.526; O -1.579 2.550 -1.625; O 0.262 3.535 -0.799; H 2.706 -0.847 -4.132; H 2.363 1.419 -5.174; H 0.943 3.104 -3.956; O -1.819 -0.253 0.917; H -2.254 0.642 0.964; H -1.704 -0.579 1.851; O -0.824 -3.659 -0.241; H -1.626 -3.184 -0.550; H -0.107 -2.992 -0.351; O -2.849 -1.864 -0.991; H -2.586 -1.291 -0.227; H -3.781 -2.084 -0.842; O 1.039 0.894 1.762; H 0.530 1.717 1.966; H 0.971 0.336 2.551; O 2.349 -3.011 1.649; H 2.593 -3.920 1.358; H 2.010 -2.582 0.831; O -1.302 -1.236 3.354; H -2.066 -1.445 3.912; H -0.920 -2.118 3.089; O -2.801 2.256 0.857; H -2.494 2.440 -0.060; H -2.104 2.678 1.403; O -0.236 -3.562 2.494; H -0.600 -3.667 1.585; H 0.717 -3.366 2.321; O 2.852 -5.576 0.670; H 2.275 -5.477 -0.131; H 2.413 -6.249 1.213; O 2.765 2.579 0.144; H 1.958 2.978 -0.247; H 2.404 1.897 0.740; O -0.378 3.234 1.862; H -0.150 3.501 0.939; H -0.136 3.984 2.425; O 1.304 -5.097 -1.540; H 0.440 -4.816 -1.178; H 1.711 -4.246 -1.834; O -2.607 0.264 -2.919; H -2.677 -0.455 -2.258; H -2.230 1.031 -2.435"}], "notes_on_the_results": {"doubts": ["C₇H₃NO₄²⁻: In a cluster with outer waters: It has an imaginary wavenumber of 101i cm⁻¹, which was counted as real, so it may not be a minimum."]}, "run_times": ["a search by a learned potential (OrbMol-v2, with a cheap continuum), with single points by B3LYP-D4 in C-PCM water in PySCF, 2 runs (3 to 16 atoms): 18 to 95 s each on 8 vCPUs (AMD EPYC).", "relaxation of the likeliest forms by B3LYP-D4 in C-PCM water, in PySCF, 2 runs (3 to 13 atoms): 17 to 305 s each on 4 vCPUs (AMD EPYC).", "a search by a learned potential (OrbMol-v2, with a cheap continuum), with single points and forces by B3LYP-D4 in C-PCM water in PySCF (13 atoms): 83 s on 8 vCPUs (AMD EPYC).", "vibrations by B3LYP-D4 in C-PCM water, in PySCF, 4 runs (3 to 13 atoms): 5 to 208 s each on 4 vCPUs (AMD EPYC).", "def2-TZVPD single points in PySCF, in four functionals in SMD water, and in ωB97M-V also in C-PCM and a vacuum, 9 runs (3 to 19 atoms): 11 to 1,002 s each on 4 vCPUs (AMD EPYC).", "a search of outer waters by a learned potential (OrbMol-v2, with a cheap continuum), 9 runs (46 to 55 atoms): 582 to 1,561 s each on 32 vCPUs (AMD EPYC, Intel Xeon).", "relaxation with outer waters by B3LYP-D4 in C-PCM water, in PySCF, 9 runs (46 to 55 atoms): 387 to 2,522 s each on 16 vCPUs (AMD EPYC, Intel Xeon).", "def2-TZVPD single points in PySCF, in three functionals in SMD water, 4 runs (46 to 49 atoms): 637 to 1,025 s each on 16 vCPUs (AMD EPYC).", "vibrations with outer waters by B3LYP-D4 in C-PCM water, in PySCF, 13 runs (49 to 55 atoms): 1,102 to 2,369 s each on 32 vCPUs (AMD EPYC, Intel Xeon).", "a search by a learned potential (OrbMol-v2, with a cheap continuum), with single points by B3LYP-D4 in C-PCM water in PySCF (15 atoms): 181 s on 16 vCPUs (AMD EPYC).", "relaxation of the likeliest forms by B3LYP-D4 in C-PCM water, in PySCF, 2 runs (15 to 25 atoms): 333 to 1,315 s each on 8 vCPUs (AMD EPYC, Intel Xeon).", "vibrations by B3LYP-D4 in C-PCM water, in PySCF, 3 runs (15 to 19 atoms): 166 to 647 s each on 16 vCPUs (AMD EPYC).", "def2-TZVPD single points in PySCF, in three functionals in SMD water, 5 runs (51 to 55 atoms): 611 to 1,363 s each on 32 vCPUs (AMD EPYC, Intel Xeon).", "a search by a learned potential (OrbMol-v2, with a cheap continuum), with single points and forces by B3LYP-D4 in C-PCM water in PySCF (25 atoms): 794 s on 16 vCPUs (AMD EPYC)."]}